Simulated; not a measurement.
{"formula": "CsBiFeCl6", "space_group": "C2", "property": "Bader charges", "method": {"name": "r²SCAN+U+rVV10 (U = 2.5 eV on Fe), with Bader's analysis of the density", "program": "our DFT code", "known_error": "In our tests on over 100 crystals, our DFT code's and VASP's mean charges of an element differed by 0.01 e in the median, and by about 0.3 e at most, in perchlorates, where our DFT code's match a calculation with all the electrons."}, "notes": ["A Bader charge is not an oxidation state: in a salt it's usually smaller, and in an alloy it also counts how the atoms share the space.", "Our own script averages the atoms' charges, and gives any maximum of the density on a bond between two like atoms of a non-metal or metalloid to those atoms.", "The values leave out spin–orbit coupling.", "The remaining notes are on the crystal's structure and ground state.", "The crystal's structure is within 0.1 Å of space group P312.", "In our tests on five chlorides and bromides, the gap in r²SCAN with a U was up to 1.5 eV too narrow.", "With spin–orbit coupling a gap in r²SCAN+U+rVV10 is usually too narrow, so it needn't be nearer the real one than the gap without.", "r²SCAN+U+rVV10 can choose the wrong magnetic order, or give one to a crystal that really has none.", "With a U, an order of the d orbitals can distort a crystal far more than it really does."], "caution": "The crystal's structure or ground state is in some doubt; see the notes after the results.", "structure": {"cell": {"a": 6.765, "b": 11.741, "c": 7.638, "beta": 90.23}, "sites": [["Cs", "2a", 0, 0, 0], ["Bi", "2b", 0, 0.3325, 0.5], ["Fe", "2b", 0, 0.6673, 0.5], ["Cl", "4c", 0.1296, 0.5136, 0.6931], ["Cl", "4c", 0.1648, 0.8101, 0.6919], ["Cl", "4c", 0.2017, 0.181, 0.6971]], "relaxed_in": "r²SCAN+U+rVV10 (U = 2.5 eV on Fe)", "starting_structure": "a calculated one from the Alexandria database"}, "values": {"mean_charges_e": {"Cs": 0.9, "Bi": 1.76, "Fe": 1.38, "Cl": -0.67}, "mean_basin_volumes_Å3": {"Cs": 39.1, "Bi": 20.4, "Fe": 11.0, "Cl": 33.2}}, "ground_state": {"method": "r²SCAN+U+rVV10", "program": "our DFT code", "energy_above_hull_meV_per_atom": 46, "magnetic_order": "ferromagnetic", "kind_of_order_is_decided_in_this_method": false}, "notes_on_the_results": {"notes": ["The basins leave out 11% of the cell, where the density is under 0.001 electrons per bohr³.", "The remaining notes are on the crystal's structure and ground state.", "The crystal's relaxation began in space group P312 with 9 atoms in the primitive cell, and didn't keep that symmetry.", "The magnetic order is undecided, since the lowest states are too close to rank with confidence."]}, "run_times": {"this_property": ["Our DFT code, r²SCAN+U+rVV10 single point with Bader charges (9 atoms, 144 k-points, spin-polarised): 47 s on 16 vCPUs (Intel Xeon)."]}}